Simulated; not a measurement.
{"formula": "LiCe2O2S2", "space_group": "C2/m", "property": "electric field gradients and quadrupole couplings", "method": {"name": "r²SCAN", "program": "dft", "known_error": "In our tests on 74 crystals, none a known magnet or with a U, 83 quadrupole couplings lay typically 10% from the measured ones, but small ones can be far off, and in four salts with nearly degenerate d orbitals Fe's Mössbauer splittings were mostly 1.6 to 3 times too large."}, "notes": ["The gradients are for atoms at rest. Vzz is the tensor's principal value of largest size. A coupling is the size of eQVzz/h, for the isotope's tabulated quadrupole moment Q (Stone, IAEA, INDC(NDS)-0833, 2021).", "Spin–orbit coupling is left out, which can move the gradients at and beside Ce. In our tests it moved some heavy elements' by next to nothing, and Bi's in Bi₂Se₃ by over half.", "The gradients are those of the magnetic state, whose order, uneven filling of the orbitals or slight distortion can give a site a gradient or an asymmetry that the structure's symmetry forbids. Where it makes a site's atoms differ, the largest is given. An NQR line leaves out the hyperfine field of that order, which would split it.", "The remaining notes are on the crystal's structure and ground state.", "r²SCAN leaves the 4f electron of trivalent Ce at the Fermi level, which can make an insulator a metal. A partly filled 4f shell has several states in r²SCAN, and a calculation can end in one that is up to 0.1 eV per atom above the lowest.", "r²SCAN can give a metal moments that are too large, or that the real one lacks, and can choose the wrong order."], "caution": "Some of these results are doubtful; see the notes after them.", "structure": {"cell": {"a": 10.843, "b": 3.8, "c": 6.838, "beta": 121.52}, "sites": [["Li", "2a", 0, 0, 0], ["Ce", "4i", 0.192, 0, 0.7365], ["O", "4i", 0.1995, 0, 0.084], ["S", "4i", 0.4332, 0, 0.6641]], "relaxed_in": "r²SCAN", "starting_structure": "a calculated one from the Alexandria database"}, "values": {"sites": {"Li": {"Vzz_1e21_V_per_m2": -0.29, "asymmetry": 0.02, "Vzz_axis": "towards a neighbouring O", "isotope": "7Li", "quadrupole_coupling_size_MHz": 0.282, "highest_NQR_line_MHz": 0.141}, "Ce": {"Vzz_1e21_V_per_m2": null}, "O": {"Vzz_1e21_V_per_m2": 0.53, "asymmetry": 0.15, "isotope": "17O", "quadrupole_coupling_size_MHz": 0.331, "highest_NQR_line_MHz": 0.099}, "S": {"Vzz_1e21_V_per_m2": -1.05, "asymmetry": 0.04, "isotope": "33S", "quadrupole_coupling_size_MHz": 1.77, "highest_NQR_line_MHz": 0.884}}}, "ground_state": {"method": "r²SCAN", "program": "dft", "energy_above_hull_meV_per_atom": 33, "magnetic_order": "ferromagnetic", "kind_of_order_is_decided_in_this_method": false}, "notes_on_the_results": {"notes": ["In 10²¹ V/m², Vzz comes out as +15.8 (asymmetry 0.41) at Ce. That isn't given as a value, since the f shell may be partly filled, and this calculation can't be relied on for which of its orbitals are filled.", "At O and S, a coarser mesh of k-points may change the gradient by up to a quarter, or by 0.04 × 10²¹ V/m² where it is small.", "The remaining notes are on the crystal's structure and ground state.", "The magnetic order is undecided, since the lowest states are too close to rank with confidence."]}, "run_times": {"this_property": ["r²SCAN single point with electric field gradients, 2 runs (7 atoms, spin-polarised): 1.7 min (1,701 k-points) and 4.5 min (3,600 k-points) on 16 vCPUs (Intel Xeon)."]}}